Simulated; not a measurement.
{"material": "CoGa₃ on InGaAs₂(110)", "family": "metallic compounds on III–V and II–VI semiconductors", "design": {"semiconductor": "InGaAs2", "face": "(110)", "contact": "CoGa3"}, "name": "CoGa₃ on InGaAs₂(110)", "semiconductor": "InGaAs2", "semiconductor_face": "(110)", "contact": "CoGa3", "contact_structure": "relaxed from COD 1536084", "contact_space_group": "P4_2/mnm", "spin": "none, so any magnetic order is left out", "terminating_element": null, "segregated_element": null, "method": "Periodic cells of alternating semiconductor and contact, each with two interfaces and its own orientation of the contact, which takes the strain. The learned potential PET-MAD chose each cell's endings and arrangement. Our DFT code then relaxed all but the semiconductor's middle in r²SCAN (PAW, 480 eV). A barrier joins r²SCAN's Fermi level to the bulk's HSE06 band edges through the electrostatic potential in that middle, with spin–orbit coupling in the valence edge. It and the interface energy are means of the cell's two interfaces. The interface energy is against the bulk semiconductor and the strained contact, whose strain energy is the learned potential's, at the chemical potentials given, which are in the middle of any range that is left free, and against the pure element for any added atoms. That with no reservoir has each cell at the potentials that favour it least, of those that the two crystals allow with the difference between the two mixed elements held as given. A relaxation has settled once its forces are under 0.12 eV/Å and the next step promises under 0.03 eV, or once they are under 0.35 eV/Å and two steps have gained under 0.03 eV.", "check_against_measurements": {"summary": "This method failed its comparison with measurements on such contacts. Against 47 published barriers of cleanly laid contacts on III–V crystals, nearly all pure metals and two on an antimony-covered face, it was 0.30 eV off (root mean square), and 0.19 eV too low on average. The difference between two contacts on one crystal was 0.22 eV off, which is worse than the 0.17 eV of predicting none, though the difference between two semiconductors under one metal did beat that. These compounds, the ordered alloys and interface energies are unchecked. So these values are this method's, and aren't known to be a real contact's.", "properties": {}}, "notes": ["arsenic's chemical potential is against its layers as r²SCAN relaxed them, which lie much further apart than in grey arsenic", "every interface is clean and at 0 K; the search lets the outer 3 to 4 Å of each crystal mix, which for a reactive metal can take up most or all of the contact, as that may be only 11 Å thick", "the search is short and can miss the lowest arrangement, and the barriers have no image lowering or band bending", "the k-mesh is shifted to leave out the zone's centre, so states at a band's very edge aren't sampled; a negative barrier means that the Fermi level lies in the band, and its size is rough", "VASP supplied the band edges' small steps from the k-mesh to the true extrema, and the spin–orbit shift", "the two mixed elements' chemical potentials differ as the energies of formation of InAs and GaAs do, or as nearly as the contact allows", "InGaAs₂ is an ordered crystal, which stands for the alloy with equal parts"], "caution": "Some of these results are doubtful; see the notes after them.", "electron_barrier_eV": -0.1, "hole_barrier_eV": 0.61, "hse06_band_gap_eV": 0.52, "interface_energy_J_per_m2": 0.91, "interface_energy_with_no_reservoir_J_per_m2": 0.98, "values_are": "means over the cells", "cells_without_a_result": 0, "barrier_standard_error_eV": 0.1, "barrier_standard_error_is": "from the 0.14 eV by which such a contact's cells usually scatter", "chemical_potentials_against_the_elements_eV": {"In": -0.06, "Ga": -0.19, "As": -0.66, "Co": -0.19}, "cells": [{"contact_face": "(001)", "contact_strains_percent": [0.8, -4.2], "area_angstrom2": 73.8, "formula": "As39Co22Ga68In21", "electron_barrier_eV": -0.11, "hole_barrier_eV": 0.63, "interface_energy_J_per_m2": 1.01, "k_mesh": [4, 2, 1], "largest_force_eV_per_angstrom": 0.045, "relaxation_settled": true, "thickest_mixed_layer_angstrom": 0.6, "contact_atoms": 72, "contact_atoms_over_3.6_angstrom_from_the_semiconductors": 42, "structure_from_the_learned_potential": {"lattice_angstrom": [[0.0, 5.92, 0.0], [-12.462, 0.0, 0.0], [5.204, -0.908, 41.34]], "species": ["Co", "Co", "Co", "Ga", "Ga", "Co", "Ga", "Ga", "Ga", "Ga", "Ga", "Ga", "Ga", "Ga", "Ga", "Ga", "Co", "Co", "Co", "Co", "Ga", "Ga", "Ga", "In", "In", "As", "Co", "As", "In", "As", "As", "As", "Ga", "Ga", "Ga", "As", "As", "In", "As", "As", "In", "In", "Ga", "Ga", "Ga", "As", "As", "As", "As", "In", "As", "In", "As", "In", "Ga", "As", "Ga", "As", "Ga", "As", "As", "In", "As", "In", "As", "In", "Ga", "As", "Ga", "As", "Ga", "As", "As", "In", "As", "In", "As", "In", "Ga", "As", "Ga", "As", "Ga", "As", "As", "As", "As", "In", "In", "In", "Ga", "Ga", "Ga", "As", "As", "As", "As", "As", "As", "Co", "In", "In", "In", "Ga", "Ga", "Ga", "Co", "Co", "Co", "Co", "Ga", "Ga", "Ga", "Ga", "Ga", "Ga", "Ga", "Ga", "Ga", "Co", "Co", "Ga", "Ga", "Ga", "Co", "Co", "Ga", "Ga", "Ga", "Ga", "Ga", "Ga", "Ga", "Ga", "Ga", "Ga", "Ga", "Ga", "Co", "Co", "Co", "Co", "Ga", "Ga", "Ga", "Ga", "Ga", "Ga", "Ga", "Ga"], "cartesian_positions_angstrom": [[-5.838, 1.836, -18.535], [-7.819, 3.65, -18.506], [-1.549, 3.651, -18.454], [-9.931, 2.702, -18.439], [-3.691, 2.731, -18.462], [-12.06, 1.839, -18.385], [-6.846, 5.713, -18.444], [-0.541, 5.695, -18.339], [-5.863, 3.663, -16.983], [-7.815, 1.809, -16.946], [-1.602, 1.863, -16.846], [-11.973, 3.655, -16.785], [-9.024, 4.711, -16.78], [-4.698, 0.737, -16.794], [-2.697, 4.736, -16.727], [-10.904, 0.808, -16.541], [-4.646, 4.805, -15.422], [-8.844, 0.569, -15.295], [-2.776, 0.697, -15.198], [-10.843, 4.819, -15.06], [-0.604, 5.765, -14.959], [-6.723, 5.585, -14.882], [-4.305, 2.604, -14.802], [-7.23, 2.428, -14.083], [-10.343, 2.314, -14.068], [-8.874, 4.816, -13.636], [-5.021, 0.732, -13.592], [-3.354, 5.011, -13.581], [-1.712, 2.445, -13.584], [-12.243, 4.251, -13.186], [-6.345, 1.298, -11.714], [-10.446, 1.422, -11.502], [-8.485, 5.894, -11.369], [-4.045, 6.038, -11.355], [-12.386, 5.855, -11.224], [-1.942, 1.364, -11.234], [-4.174, 4.565, -9.399], [-6.214, 2.916, -9.535], [-8.299, 4.509, -9.363], [-12.41, 4.552, -9.183], [-10.386, 2.932, -9.358], [-2.044, 3.036, -9.257], [-8.282, 5.9, -7.277], [-4.188, 5.918, -7.274], [-12.447, 5.973, -7.194], [-6.234, 1.396, -7.351], [-10.35, 1.358, -7.27], [-2.1, 1.36, -7.252], [-8.308, 4.557, -5.193], [-10.385, 2.96, -5.193], [-4.154, 4.557, -5.193], [-6.231, 2.96, -5.193], [-12.462, 4.557, -5.193], [-2.077, 2.96, -5.193], [-8.308, 0.0, -3.116], [-10.385, 1.363, -3.116], [-4.154, 0.0, -3.116], [-6.231, 1.363, -3.116], [-12.462, 0.0, -3.116], [-2.077, 1.363, -3.116], [-8.308, 4.557, -1.038], [-10.385, 2.96, -1.038], [-4.154, 4.557, -1.038], [-6.231, 2.96, -1.038], [-12.462, 4.557, -1.038], [-2.077, 2.96, -1.038], [-8.308, 0.0, 1.038], [-10.385, 1.363, 1.038], [-4.154, 0.0, 1.038], [-6.231, 1.363, 1.038], [-12.462, 0.0, 1.038], [-2.077, 1.363, 1.038], [-8.308, 4.557, 3.116], [-10.385, 2.96, 3.116], [-4.154, 4.557, 3.116], [-6.231, 2.96, 3.116], [-12.462, 4.557, 3.116], [-2.077, 2.96, 3.116], [-8.308, 0.0, 5.193], [-10.385, 1.363, 5.193], [-4.154, 0.0, 5.193], [-6.231, 1.363, 5.193], [-12.462, 0.0, 5.193], [-2.077, 1.363, 5.193], [-8.278, 4.495, 7.159], [-0.034, 4.514, 7.202], [-4.138, 4.568, 7.332], [-10.392, 3.007, 7.203], [-6.175, 2.923, 7.339], [-2.096, 2.898, 7.362], [-8.52, 5.915, 9.093], [-12.337, 6.005, 9.102], [-4.15, 5.945, 9.398], [-10.402, 1.537, 9.336], [-6.42, 1.247, 9.481], [-1.994, 1.304, 9.513], [-9.075, 4.368, 10.956], [-11.504, 4.814, 11.24], [-4.033, 4.389, 11.411], [-5.615, 6.151, 11.513], [-7.201, 2.47, 11.795], [-10.824, 1.786, 12.046], [-1.622, 1.97, 12.088], [-4.524, 2.003, 12.646], [-7.6, 5.46, 12.674], [-1.621, 4.894, 12.866], [-10.024, 5.465, 12.978], [-12.138, 3.738, 13.074], [-5.603, 4.059, 13.13], [-3.654, 5.829, 13.189], [-10.029, 3.653, 14.425], [-5.673, 5.94, 14.513], [-11.912, 5.702, 14.541], [-8.908, 0.928, 14.6], [-3.744, 3.924, 14.684], [-6.851, 2.831, 14.728], [-0.611, 2.741, 14.908], [-2.584, 0.914, 14.926], [-7.91, 4.836, 16.155], [-8.844, 2.735, 16.253], [-6.879, 0.965, 16.306], [-4.749, 1.875, 16.344], [-10.939, 1.774, 16.327], [-1.574, 4.77, 16.389], [-0.601, 0.886, 16.37], [-2.601, 2.754, 16.426], [-6.916, 2.798, 17.86], [-0.62, 2.701, 17.948], [-2.588, 0.928, 17.95], [-8.792, 0.914, 17.874], [-3.786, 3.89, 18.077], [-9.969, 3.891, 17.996], [-5.733, 5.695, 18.003], [-11.903, 5.696, 18.066], [-1.62, 4.785, 19.607], [-7.848, 4.792, 19.601], [-4.81, 1.812, 19.606], [-10.897, 1.852, 19.607], [-5.735, 3.89, 19.607], [-11.921, 3.885, 19.608], [-3.77, 5.704, 19.614], [-9.952, 5.706, 19.608], [-5.731, 5.7, 21.202], [-11.924, 5.708, 21.139], [-3.79, 3.882, 21.161], [-9.968, 3.902, 21.193], [-2.59, 0.936, 21.271], [-8.773, 0.898, 21.336], [-6.872, 2.76, 21.353], [-0.642, 2.749, 21.283]]}, "structure_relaxed_in_r2scan": {"lattice_angstrom": [[0.0, 5.92, 0.0], [-12.462, 0.0, 0.0], [5.205, -0.881, 41.32]], "species": ["Co", "Co", "Co", "Ga", "Ga", "Co", "Ga", "Ga", "Ga", "Ga", "Ga", "Ga", "Ga", "Ga", "Ga", "Ga", "Co", "Co", "Co", "Co", "Ga", "Ga", "Ga", "In", "In", "As", "Co", "As", "In", "As", "As", "As", "Ga", "Ga", "Ga", "As", "As", "In", "As", "As", "In", "In", "Ga", "Ga", "Ga", "As", "As", "As", "As", "In", "As", "In", "As", "In", "Ga", "As", "Ga", "As", "Ga", "As", "As", "In", "As", "In", "As", "In", "Ga", "As", "Ga", "As", "Ga", "As", "As", "In", "As", "In", "As", "In", "Ga", "As", "Ga", "As", "Ga", "As", "As", "As", "As", "In", "In", "In", "Ga", "Ga", "Ga", "As", "As", "As", "As", "As", "As", "Co", "In", "In", "In", "Ga", "Ga", "Ga", "Co", "Co", "Co", "Co", "Ga", "Ga", "Ga", "Ga", "Ga", "Ga", "Ga", "Ga", "Ga", "Co", "Co", "Ga", "Ga", "Ga", "Co", "Co", "Ga", "Ga", "Ga", "Ga", "Ga", "Ga", "Ga", "Ga", "Ga", "Ga", "Ga", "Ga", "Co", "Co", "Co", "Co", "Ga", "Ga", "Ga", "Ga", "Ga", "Ga", "Ga", "Ga"], "cartesian_positions_angstrom": [[-5.836, 1.83, -18.509], [-7.822, 3.647, -18.494], [-1.549, 3.644, -18.424], [-9.937, 2.717, -18.361], [-3.71, 2.774, -18.338], [-12.052, 1.806, -18.38], [-6.842, 5.705, -18.344], [-0.52, 5.67, -18.295], [-5.91, 3.637, -16.922], [-7.834, 1.801, -16.924], [-1.576, 1.851, -16.828], [-11.964, 3.641, -16.783], [-9.037, 4.71, -16.761], [-4.711, 0.791, -16.715], [-2.691, 4.77, -16.709], [-10.946, 0.811, -16.499], [-4.662, 4.815, -15.45], [-8.882, 0.58, -15.289], [-2.74, 0.707, -15.192], [-10.857, 4.794, -15.047], [-0.607, 5.745, -14.904], [-6.732, 5.604, -14.878], [-4.276, 2.639, -14.744], [-7.202, 2.42, -14.079], [-10.295, 2.323, -14.062], [-8.848, 4.817, -13.649], [-5.022, 0.742, -13.628], [-3.365, 4.966, -13.604], [-1.772, 2.479, -13.521], [-12.247, 4.211, -13.143], [-6.352, 1.276, -11.707], [-10.44, 1.424, -11.492], [-8.476, 5.886, -11.394], [-4.051, 6.057, -11.41], [-12.365, 5.843, -11.221], [-1.924, 1.34, -11.192], [-4.184, 4.581, -9.414], [-6.218, 2.92, -9.574], [-8.304, 4.514, -9.358], [-12.414, 4.544, -9.17], [-10.383, 2.935, -9.355], [-2.062, 3.046, -9.252], [-8.277, 5.901, -7.284], [-4.202, 5.916, -7.287], [-12.453, 5.977, -7.199], [-6.239, 1.409, -7.362], [-10.351, 1.354, -7.268], [-2.109, 1.357, -7.246], [-8.308, 4.557, -5.193], [-10.385, 2.96, -5.193], [-4.154, 4.557, -5.193], [-6.231, 2.96, -5.193], [-12.462, 4.557, -5.193], [-2.077, 2.96, -5.193], [-8.308, 0.0, -3.116], [-10.385, 1.363, -3.116], [-4.154, 0.0, -3.116], [-6.231, 1.363, -3.116], [-12.462, 0.0, -3.116], [-2.077, 1.363, -3.116], [-8.308, 4.557, -1.038], [-10.385, 2.96, -1.038], [-4.154, 4.557, -1.038], [-6.231, 2.96, -1.038], [-12.462, 4.557, -1.038], [-2.077, 2.96, -1.038], [-8.308, 0.0, 1.038], [-10.385, 1.363, 1.038], [-4.154, 0.0, 1.038], [-6.231, 1.363, 1.038], [-12.462, 0.0, 1.038], [-2.077, 1.363, 1.038], [-8.308, 4.557, 3.116], [-10.385, 2.96, 3.116], [-4.154, 4.557, 3.116], [-6.231, 2.96, 3.116], [-12.462, 4.557, 3.116], [-2.077, 2.96, 3.116], [-8.308, 0.0, 5.193], [-10.385, 1.363, 5.193], [-4.154, 0.0, 5.193], [-6.231, 1.363, 5.193], [-12.462, 0.0, 5.193], [-2.077, 1.363, 5.193], [-8.278, 4.492, 7.161], [-0.024, 4.498, 7.188], [-4.152, 4.59, 7.34], [-10.378, 2.996, 7.21], [-6.17, 2.907, 7.373], [-2.111, 2.92, 7.35], [-8.548, 5.89, 9.127], [-12.355, 5.993, 9.094], [-4.141, 5.964, 9.442], [-10.433, 1.523, 9.332], [-6.466, 1.216, 9.481], [-1.986, 1.31, 9.463], [-9.102, 4.32, 10.99], [-11.532, 4.867, 11.278], [-3.956, 4.377, 11.453], [-5.566, 6.162, 11.462], [-7.164, 2.452, 11.813], [-10.9, 1.746, 12.074], [-1.64, 2.036, 12.04], [-4.475, 2.023, 12.56], [-7.568, 5.465, 12.608], [-1.608, 4.927, 12.871], [-10.01, 5.467, 12.995], [-12.166, 3.704, 13.077], [-5.585, 4.087, 13.111], [-3.629, 5.869, 13.215], [-10.041, 3.615, 14.378], [-5.674, 5.97, 14.489], [-11.89, 5.678, 14.537], [-8.835, 1.038, 14.458], [-3.731, 3.948, 14.653], [-6.859, 2.852, 14.685], [-0.627, 2.738, 14.902], [-2.574, 0.932, 14.934], [-7.963, 4.883, 15.993], [-8.85, 2.767, 16.259], [-6.874, 0.978, 16.296], [-4.762, 1.922, 16.274], [-10.915, 1.748, 16.232], [-1.564, 4.779, 16.364], [-0.584, 0.888, 16.362], [-2.607, 2.772, 16.417], [-6.918, 2.843, 17.807], [-0.611, 2.698, 17.946], [-2.601, 0.942, 17.94], [-8.795, 0.902, 17.819], [-3.778, 3.901, 18.076], [-9.97, 3.925, 17.973], [-5.737, 5.697, 17.967], [-11.908, 5.732, 18.085], [-1.614, 4.816, 19.624], [-7.845, 4.812, 19.579], [-4.846, 1.805, 19.575], [-10.853, 1.894, 19.604], [-5.752, 3.882, 19.581], [-11.93, 3.896, 19.61], [-3.767, 5.718, 19.623], [-9.938, 5.745, 19.597], [-5.731, 5.707, 21.19], [-11.912, 5.737, 21.149], [-3.785, 3.867, 21.132], [-9.948, 3.926, 21.189], [-2.607, 0.946, 21.292], [-8.792, 0.907, 21.365], [-6.855, 2.78, 21.368], [-0.64, 2.767, 21.291]]}}, {"contact_face": "(100)", "contact_strains_percent": [-2.7, -4.2], "area_angstrom2": 73.8, "formula": "As39Co20Ga74In21", "electron_barrier_eV": -0.08, "hole_barrier_eV": 0.6, "interface_energy_J_per_m2": 0.81, "k_mesh": [4, 2, 1], "largest_force_eV_per_angstrom": 0.095, "relaxation_settled": true, "thickest_mixed_layer_angstrom": 0.0, "contact_atoms": 76, "contact_atoms_over_3.6_angstrom_from_the_semiconductors": 52, "structure_from_the_learned_potential": {"lattice_angstrom": [[0.0, 5.92, 0.0], [-12.462, 0.0, 0.0], [-3.07, -2.881, 42.228]], "species": ["Ga", "Ga", "Ga", "Ga", "Co", "Co", "Ga", "Ga", "Ga", "Ga", "Co", "Ga", "Ga", "Ga", "Ga", "Co", "Co", "Ga", "Ga", "Co", "Ga", "Ga", "In", "In", "As", "In", "As", "As", "As", "Ga", "Ga", "As", "Ga", "As", "As", "As", "In", "As", "In", "In", "Ga", "Ga", "Ga", "As", "As", "As", "As", "In", "As", "In", "As", "In", "Ga", "As", "Ga", "As", "Ga", "As", "As", "In", "As", "In", "As", "In", "Ga", "As", "Ga", "As", "Ga", "As", "As", "In", "As", "In", "As", "In", "Ga", "As", "Ga", "As", "Ga", "As", "As", "As", "As", "In", "In", "In", "Ga", "As", "Ga", "Ga", "As", "As", "As", "As", "As", "In", "In", "In", "Ga", "Ga", "Ga", "Co", "Ga", "Co", "Co", "Ga", "Ga", "Ga", "Co", "Ga", "Ga", "Ga", "Ga", "Ga", "Ga", "Co", "Ga", "Ga", "Co", "Ga", "Co", "Co", "Ga", "Ga", "Ga", "Ga", "Ga", "Ga", "Ga", "Ga", "Ga", "Ga", "Ga", "Ga", "Co", "Co", "Co", "Co", "Ga", "Ga", "Ga", "Ga", "Ga", "Ga", "Ga", "Ga", "Ga", "Ga", "Ga", "Ga", "Co", "Co"], "cartesian_positions_angstrom": [[-6.244, 1.48, -18.501], [-9.285, 1.517, -18.422], [-2.993, 1.469, -18.339], [-0.026, 1.467, -18.281], [-7.745, 3.301, -18.491], [-1.506, 3.287, -18.313], [-4.675, 5.408, -17.465], [-7.75, 5.338, -17.487], [-10.81, 5.324, -17.366], [-1.499, 5.32, -17.235], [-7.739, 1.492, -16.598], [-6.17, 3.232, -16.572], [-3.183, 3.216, -16.39], [-9.195, 3.254, -16.366], [-12.386, 3.25, -16.284], [-1.542, 1.508, -16.234], [-4.783, 4.587, -15.354], [-6.322, 0.351, -15.192], [-9.291, 0.526, -15.17], [-10.714, 4.516, -15.183], [-3.11, 0.206, -15.136], [-12.215, 0.476, -15.098], [-6.38, 3.132, -13.774], [-1.819, 2.616, -13.747], [-8.672, 4.576, -13.521], [-10.539, 2.52, -13.568], [-12.429, 4.548, -13.4], [-3.839, 4.367, -13.267], [-6.263, 1.364, -11.696], [-8.386, 5.913, -11.414], [-4.121, 5.951, -11.402], [-2.003, 1.321, -11.449], [-12.428, 5.844, -11.264], [-10.421, 1.352, -11.274], [-8.254, 4.561, -9.355], [-4.179, 4.567, -9.358], [-6.218, 2.908, -9.497], [-0.011, 4.518, -9.232], [-2.1, 2.962, -9.39], [-10.356, 3.018, -9.257], [-8.269, 5.921, -7.262], [-4.169, 5.916, -7.26], [-0.018, 5.952, -7.225], [-6.22, 1.394, -7.328], [-2.102, 1.377, -7.292], [-10.364, 1.344, -7.252], [-8.308, 4.557, -5.193], [-10.385, 2.96, -5.193], [-4.154, 4.557, -5.193], [-6.231, 2.96, -5.193], [-12.462, 4.557, -5.193], [-2.077, 2.96, -5.193], [-8.308, 0.0, -3.116], [-10.385, 1.363, -3.116], [-4.154, 0.0, -3.116], [-6.231, 1.363, -3.116], [-12.462, 0.0, -3.116], [-2.077, 1.363, -3.116], [-8.308, 4.557, -1.038], [-10.385, 2.96, -1.038], [-4.154, 4.557, -1.038], [-6.231, 2.96, -1.038], [-12.462, 4.557, -1.038], [-2.077, 2.96, -1.038], [-8.308, 0.0, 1.038], [-10.385, 1.363, 1.038], [-4.154, 0.0, 1.038], [-6.231, 1.363, 1.038], [-12.462, 0.0, 1.038], [-2.077, 1.363, 1.038], [-8.308, 4.557, 3.116], [-10.385, 2.96, 3.116], [-4.154, 4.557, 3.116], [-6.231, 2.96, 3.116], [-12.462, 4.557, 3.116], [-2.077, 2.96, 3.116], [-8.308, 0.0, 5.193], [-10.385, 1.363, 5.193], [-4.154, 0.0, 5.193], [-6.231, 1.363, 5.193], [-12.462, 0.0, 5.193], [-2.077, 1.363, 5.193], [-0.024, 4.5, 7.189], [-4.186, 4.552, 7.264], [-8.253, 4.556, 7.274], [-10.356, 3.023, 7.206], [-2.117, 2.934, 7.303], [-6.222, 2.88, 7.368], [-12.434, 5.858, 9.199], [-10.418, 1.353, 9.21], [-8.369, 5.924, 9.325], [-4.137, 5.911, 9.325], [-2.022, 1.305, 9.383], [-6.26, 1.362, 9.596], [-3.93, 4.29, 11.166], [-12.442, 4.59, 11.341], [-8.662, 4.603, 11.44], [-10.545, 2.555, 11.493], [-1.829, 2.645, 11.659], [-6.416, 3.108, 11.72], [-12.187, 0.547, 13.015], [-6.269, 0.408, 13.094], [-9.255, 0.576, 13.086], [-10.689, 4.574, 13.093], [-3.123, 0.338, 13.135], [-4.713, 4.673, 13.269], [-1.497, 1.585, 14.18], [-12.354, 3.325, 14.204], [-9.159, 3.335, 14.286], [-3.117, 3.317, 14.319], [-7.682, 1.579, 14.477], [-6.105, 3.323, 14.505], [-1.44, 5.4, 15.171], [-10.781, 5.396, 15.279], [-7.704, 5.424, 15.387], [-4.638, 5.466, 15.409], [-12.438, 1.557, 16.209], [-1.467, 3.365, 16.245], [-2.957, 1.552, 16.261], [-9.237, 1.594, 16.322], [-7.694, 3.383, 16.39], [-6.188, 1.558, 16.399], [-4.54, 0.425, 17.556], [-10.851, 0.414, 17.465], [-6.084, 4.54, 17.584], [-12.355, 4.536, 17.463], [-3.032, 4.547, 17.494], [-9.342, 4.52, 17.518], [-1.472, 2.473, 18.461], [-7.703, 2.472, 18.519], [-4.529, 2.498, 18.493], [-10.861, 2.465, 18.474], [-6.053, 0.436, 19.491], [-12.376, 0.393, 19.426], [-3.038, 0.395, 19.472], [-9.311, 0.409, 19.434], [-4.562, 4.54, 19.514], [-10.839, 4.526, 19.456], [-1.473, 1.581, 20.665], [-7.695, 1.566, 20.655], [-6.143, 3.344, 20.691], [-12.449, 3.392, 20.685], [-2.991, 3.362, 20.717], [-9.213, 3.383, 20.664], [-1.506, 5.445, 21.687], [-7.66, 5.434, 21.635], [-4.568, 5.426, 21.714], [-10.836, 5.448, 21.598], [-6.154, 1.572, 22.669], [-12.442, 1.578, 22.603], [-3.01, 1.584, 22.683], [-9.199, 1.575, 22.574], [-1.506, 3.376, 22.672], [-7.653, 3.377, 22.595]]}, "structure_relaxed_in_r2scan": {"lattice_angstrom": [[0.0, 5.92, 0.0], [-12.462, 0.0, 0.0], [-3.072, -2.867, 42.215]], "species": ["Ga", "Ga", "Ga", "Ga", "Co", "Co", "Ga", "Ga", "Ga", "Ga", "Co", "Ga", "Ga", "Ga", "Ga", "Co", "Co", "Ga", "Ga", "Co", "Ga", "Ga", "In", "In", "As", "In", "As", "As", "As", "Ga", "Ga", "As", "Ga", "As", "As", "As", "In", "As", "In", "In", "Ga", "Ga", "Ga", "As", "As", "As", "As", "In", "As", "In", "As", "In", "Ga", "As", "Ga", "As", "Ga", "As", "As", "In", "As", "In", "As", "In", "Ga", "As", "Ga", "As", "Ga", "As", "As", "In", "As", "In", "As", "In", "Ga", "As", "Ga", "As", "Ga", "As", "As", "As", "As", "In", "In", "In", "Ga", "As", "Ga", "Ga", "As", "As", "As", "As", "As", "In", "In", "In", "Ga", "Ga", "Ga", "Co", "Ga", "Co", "Co", "Ga", "Ga", "Ga", "Co", "Ga", "Ga", "Ga", "Ga", "Ga", "Ga", "Co", "Ga", "Ga", "Co", "Ga", "Co", "Co", "Ga", "Ga", "Ga", "Ga", "Ga", "Ga", "Ga", "Ga", "Ga", "Ga", "Ga", "Ga", "Co", "Co", "Co", "Co", "Ga", "Ga", "Ga", "Ga", "Ga", "Ga", "Ga", "Ga", "Ga", "Ga", "Ga", "Ga", "Co", "Co"], "cartesian_positions_angstrom": [[-6.246, 1.455, -18.492], [-9.268, 1.486, -18.45], [-3.008, 1.476, -18.321], [-0.063, 1.423, -18.279], [-7.752, 3.284, -18.469], [-1.495, 3.277, -18.299], [-4.628, 5.421, -17.418], [-7.743, 5.313, -17.481], [-10.822, 5.377, -17.318], [-1.539, 5.294, -17.173], [-7.757, 1.47, -16.597], [-6.132, 3.162, -16.568], [-3.234, 3.195, -16.392], [-9.256, 3.204, -16.389], [-12.334, 3.23, -16.318], [-1.538, 1.511, -16.23], [-4.818, 4.573, -15.319], [-6.341, 0.328, -15.22], [-9.297, 0.537, -15.149], [-10.705, 4.522, -15.171], [-3.113, 0.209, -15.098], [-12.17, 0.544, -15.067], [-6.373, 3.201, -13.778], [-1.811, 2.561, -13.766], [-8.694, 4.568, -13.507], [-10.574, 2.493, -13.588], [-12.447, 4.539, -13.434], [-3.737, 4.424, -13.266], [-6.259, 1.395, -11.71], [-8.406, 5.928, -11.442], [-4.131, 5.962, -11.399], [-2.002, 1.318, -11.424], [-12.423, 5.835, -11.292], [-10.432, 1.367, -11.259], [-8.255, 4.574, -9.358], [-4.18, 4.572, -9.347], [-6.22, 2.916, -9.5], [-0.01, 4.528, -9.231], [-2.092, 2.97, -9.394], [-10.357, 3.028, -9.257], [-8.27, 5.922, -7.269], [-4.168, 5.914, -7.263], [-0.015, 5.956, -7.234], [-6.22, 1.394, -7.326], [-2.102, 1.379, -7.288], [-10.362, 1.349, -7.25], [-8.308, 4.557, -5.193], [-10.385, 2.96, -5.193], [-4.154, 4.557, -5.193], [-6.231, 2.96, -5.193], [-12.462, 4.557, -5.193], [-2.077, 2.96, -5.193], [-8.308, 0.0, -3.116], [-10.385, 1.363, -3.116], [-4.154, 0.0, -3.116], [-6.231, 1.363, -3.116], [-12.462, 0.0, -3.116], [-2.077, 1.363, -3.116], [-8.308, 4.557, -1.038], [-10.385, 2.96, -1.038], [-4.154, 4.557, -1.038], [-6.231, 2.96, -1.038], [-12.462, 4.557, -1.038], [-2.077, 2.96, -1.038], [-8.308, 0.0, 1.038], [-10.385, 1.363, 1.038], [-4.154, 0.0, 1.038], [-6.231, 1.363, 1.038], [-12.462, 0.0, 1.038], [-2.077, 1.363, 1.038], [-8.308, 4.557, 3.116], [-10.385, 2.96, 3.116], [-4.154, 4.557, 3.116], [-6.231, 2.96, 3.116], [-12.462, 4.557, 3.116], [-2.077, 2.96, 3.116], [-8.308, 0.0, 5.193], [-10.385, 1.363, 5.193], [-4.154, 0.0, 5.193], [-6.231, 1.363, 5.193], [-12.462, 0.0, 5.193], [-2.077, 1.363, 5.193], [-0.018, 4.506, 7.185], [-4.182, 4.562, 7.262], [-8.248, 4.568, 7.275], [-10.351, 3.031, 7.206], [-2.106, 2.941, 7.31], [-6.217, 2.889, 7.378], [-12.422, 5.848, 9.221], [-10.418, 1.363, 9.197], [-8.375, 5.935, 9.353], [-4.137, 5.934, 9.333], [-2.01, 1.303, 9.361], [-6.25, 1.399, 9.621], [-3.854, 4.318, 11.155], [-12.455, 4.585, 11.374], [-8.677, 4.608, 11.435], [-10.575, 2.548, 11.503], [-1.815, 2.602, 11.679], [-6.409, 3.185, 11.752], [-12.142, 0.62, 12.985], [-6.29, 0.4, 13.103], [-9.267, 0.599, 13.071], [-10.682, 4.59, 13.087], [-3.12, 0.321, 13.084], [-4.749, 4.672, 13.236], [-1.5, 1.59, 14.163], [-12.3, 3.299, 14.24], [-9.222, 3.293, 14.312], [-3.18, 3.293, 14.327], [-7.7, 1.566, 14.473], [-6.046, 3.256, 14.515], [-1.478, 5.376, 15.104], [-10.803, 5.455, 15.233], [-7.698, 5.406, 15.376], [-4.604, 5.492, 15.368], [-12.484, 1.514, 16.215], [-1.462, 3.358, 16.227], [-2.978, 1.555, 16.238], [-9.22, 1.566, 16.35], [-7.707, 3.374, 16.368], [-6.199, 1.54, 16.393], [-4.548, 0.408, 17.552], [-10.863, 0.407, 17.461], [-6.086, 4.527, 17.553], [-12.374, 4.542, 17.449], [-3.013, 4.558, 17.468], [-9.358, 4.507, 17.493], [-1.484, 2.468, 18.444], [-7.685, 2.465, 18.508], [-4.511, 2.492, 18.464], [-10.884, 2.458, 18.468], [-6.057, 0.432, 19.482], [-12.39, 0.37, 19.422], [-3.024, 0.38, 19.454], [-9.305, 0.4, 19.42], [-4.567, 4.53, 19.503], [-10.836, 4.516, 19.462], [-1.472, 1.577, 20.653], [-7.7, 1.556, 20.652], [-6.129, 3.325, 20.693], [-12.439, 3.381, 20.693], [-3.004, 3.352, 20.714], [-9.217, 3.369, 20.665], [-1.522, 5.45, 21.696], [-7.647, 5.425, 21.64], [-4.573, 5.429, 21.707], [-10.82, 5.444, 21.598], [-6.139, 1.581, 22.683], [-12.466, 1.566, 22.622], [-3.024, 1.596, 22.687], [-9.179, 1.556, 22.606], [-1.519, 3.378, 22.665], [-7.654, 3.365, 22.599]]}}], "notes_on_the_results": {"notes": ["at electron barriers under 0.17 eV the Fermi level is inside r²SCAN's own conduction band, whose electrons may hold the barrier up", "the search could add or remove atoms at the chemical potentials given, as if from a reservoir, and the interface energy includes what that gained; had the two crystals been their only source, with pure elements left over or the alloy's proportions shifted, the same cells would give 0.98 J/m², or less if those elements reacted in turn", "the calculated gap is 0.2 to 0.4 eV narrower than the measured one"]}, "run_times": ["structure search with the learned potential PET-MAD, 3 runs (98 to 154 atoms): 513 to 798 s each on 16 vCPUs (AMD EPYC, Intel Xeon).", "r²SCAN relaxation in our DFT code, 2 runs (150 to 154 atoms): 231 to 462 s each on 16 vCPUs (Intel Xeon).", "r²SCAN single point in our DFT code (150 atoms): 1,107 s on 16 vCPUs (Intel Xeon).", "r²SCAN single point in our DFT code (154 atoms): 322 s on 16 vCPUs (Intel Xeon)."]}